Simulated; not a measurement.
{"property": "hyperfine couplings of a paramagnetic defect, as ESR and ENDOR would see them", "host": "α-quartz SiO₂", "formula": "SiO2", "defect": "S on a site of O next to an interstitial O", "symbol": "S_O–O_i", "charge": 1, "spin_S": "1/2", "method": "Every coupling is calculated by DFT, and not measured, in the plane-wave PAW program VASP 6.6.1 (a patched build), with the tensors as in Szász, Hornos, Marsman and Gali (Phys. Rev. B 88, 075202). Each is under its method's name: the screened hybrid HSE06; DD-PBE0, an unscreened hybrid with a share of 1/ε∞ = 0.417 of exact exchange (with ε∞ from r²SCAN in our DFT code); the meta-GGA r²SCAN; or the GGA PBEsol. With less exact exchange a trapped carrier tends to spread further. The cell has 144 sites, on r²SCAN's lattice from our DFT code, with the Γ point alone, a cutoff of 400 eV and the PAW files O, S_GW and Si_GW. The starting structure and the spin came from an earlier search over sites, shapes and spins, in r²SCAN and HSE06 in our DFT code. HSE06 relaxed it at that spin, aiming at forces under 0.05 eV/Å. Each method was then made self-consistent at that one structure and spin, from HSE06's orbitals. The contact term includes VASP's perturbative term for the core's polarisation at O, which VASP finds with a GGA's potential in every method. It leaves out the frozen core's polarisation at S and Si. The calculation is scalar-relativistic, with no spin–orbit coupling, and so has no g shift and no orbital term. It has no vibrations either. Nuclear spins, moments and abundances are from EasySpin's table, after Stone (IAEA INDC(NDS)-0658 and 0650).", "lab_check": "For nuclei other than transition-metal guests' own, the method passed its check against 73 measured couplings of 45 centres: HSE06's median error in a coupling's size was 7%, with 65 within 30%. DD-PBE0's was 7%, r²SCAN's 10% and PBEsol's 19%. HSE06's median error in 16 measured quadrupole couplings' sizes was 8%, and 58 of 71 centres had the point group of their source's model. Signs weren't checked, and many of the measured values were read from abstracts or from others' tables. Another 8 measured centres have no finished calculation.", "known_error": "In tests in HSE06 on a few centres, the largest coupling of the atom with the most spin changed by up to 7% in a cell twice as large (5 centres, in SiC, AlN, Si₃N₄ and HfO₂), by up to 3% with a higher cutoff and finer grids (9 centres), and by under 1% when relaxed further (10). In the first two of those tests, weaker couplings changed by up to 11% and 6%. All of those were at the Γ point. For five more centres in smaller cells of InGaZnO₄, In₂O₃ and ZnO, three of them at a mean-value point, the higher cutoff and finer grids changed none by over 4%. In narrower gaps the spin reaches further, and the errors are larger: for Se⁺ in Si, in PBEsol, 512 sites on a mesh changed the nearest Si's coupling by about 20%, and a weaker one by over a factor of two. Each PAW file was tested on a few small radicals or free ions, against all-electron X2C in PySCF in the same functional, with the coupling's operator by our own code. Each isotope below has VASP's error in a for the worst test with s-like spin, and for the worst with pure p or d spin, whose a comes from polarisation alone, where there was such a test. Those errors are percentages of the all-electron HSE06 value, and a positive one lies on the side away from zero. With p or d spin, much of r²SCAN's and PBEsol's difference from HSE06 in a is this error in the core's treatment, so b and the atoms' spins compare the functionals more fairly. The field gradients weren't tested in that way. Quadrupole couplings of B, Zn, Ga, Ge and In may be somewhat off. Searching 61 defects again, with three times the random moves, found a lower state at 7 of their 183 stable charges (4%).", "definitions": "Couplings are for H = S·A·I, with the state's whole spin S, and include the sign of the isotope's magnetic moment. The isotropic part a is the contact term. The axial part b is half of the dipolar principal value of largest size, so an axial tensor has a + 2b along its axis and a − b across it. At g = 2, 28.0 MHz splits a line by 1 mT. Vzz is the electric field gradient's principal value of largest size, and η is |Vxx − Vyy|/|Vzz|. In the methods other than HSE06, b and Vzz are from the principal values whose axes lie nearest to HSE06's. An atom's spin is the net spin, in electrons, of all the space that is nearer to it than to any other atom, so a vacancy's is shared among its neighbours. The parts by angular momentum are those within its PAW sphere, which misses much of a diffuse orbital and can take in some of a neighbour's. Places are in Å from the defect's middle. They and the axes are in the Cartesian frame of the primitive cell below. A small v is a vacancy.", "structure_in_HSE06": {"in_words": "One S lies 0.75 Å from a 2-fold site of O, with 1 O at 1.57 Å and 1 Si at 2.17 Å. Of the host's other atoms, these have drawn apart: Si–O from 1.61 to 2.60 Å.", "atoms_as_element_x_y_z_spin": ["S 0.00 0.00 0.00 0.68", "O 0.48 1.43 -0.42 0.21", "Si -1.76 0.97 0.80 0.00", "Si 1.65 1.60 -1.63 0.00", "O -2.50 -0.30 1.36 0.00", "O 1.11 2.91 -2.32 0.01"]}, "spin_on_all_atoms_by_element": {"HSE06": {"O": 0.31, "S": 0.68, "Si": 0.01}, "DD-PBE0": {"O": 0.28, "S": 0.71, "Si": 0.0}, "r²SCAN": {"O": 0.34, "S": 0.66, "Si": 0.0}, "PBEsol": {"O": 0.37, "S": 0.62, "Si": 0.01}}, "isotopes": {"³³S": {"I": "3/2", "γ/2π_MHz/T": 3.272, "Q_barn": -0.0678, "natural_abundance_percent": 0.76, "tests_on_radicals": {"with s-like spin": {"all_electron_a_in_HSE06_MHz": 230, "VASP's_error_percent": {"HSE06": 1, "r²SCAN": -3, "PBEsol": 3}}, "with pure p spin": {"all_electron_a_in_HSE06_MHz": 34.3, "VASP's_error_percent": {"HSE06": -1, "r²SCAN": -18, "PBEsol": 18}}, "VASP's_error_in_b_in_HSE06_percent": 0}}, "¹⁷O": {"I": "5/2", "γ/2π_MHz/T": -5.774, "Q_barn": -0.0256, "natural_abundance_percent": 0.038, "tests_on_radicals": {"with s-like spin": {"all_electron_a_in_HSE06_MHz": -275, "VASP's_error_percent": {"HSE06": 3, "r²SCAN": 15, "PBEsol": 6}}, "with pure p spin": {"all_electron_a_in_HSE06_MHz": -58.8, "VASP's_error_percent": {"HSE06": 5, "r²SCAN": 69, "PBEsol": 19}}, "VASP's_error_in_b_in_HSE06_percent": 2}}, "²⁹Si": {"I": "1/2", "γ/2π_MHz/T": -8.465, "natural_abundance_percent": 4.6832, "tests_on_radicals": {"with s-like spin": {"all_electron_a_in_HSE06_MHz": -416, "VASP's_error_percent": {"HSE06": 1, "r²SCAN": -5, "PBEsol": 2}}, "with pure p spin": {"all_electron_a_in_HSE06_MHz": -145, "VASP's_error_percent": {"HSE06": 3, "r²SCAN": -15, "PBEsol": 8}}, "VASP's_error_in_b_in_HSE06_percent": -1}}}, "about_the_shells": "No symmetry was imposed on the runs. The approximate point group has those of the crystal's operations that keep the nearby atoms within 0.07 Å (0.2 Å in a flexible network, if its bonds match), and the main spins and their couplings within 15%, in HSE06 or on a mesh if one was run. Spins and tensors are averaged over it, since the supercell and its k-point often have less symmetry than the defect. Where they split like nuclei by more than that, the group found is too low. A shell is the nuclei of one element that lie about as far from the defect's middle and whose principal values match within about 5% of the largest, by symmetry or by chance. Its values are their mean, and its place, neighbours and axis are those of one of them. Only the defect's own atoms, those with the most spin and the most strongly coupled are given, and none that lies nearly as close to the defect's image in the next cell. The values are for one frozen structure, whose spin can be gathered on fewer atoms than ESR finds. A real centre that hops or tunnels between like distortions shows their average, and one on another of the host's sites may differ.", "approximate_point_group": "C1", "shells": [{"nucleus": "³³S", "count": 1, "role": "the defect's own and the one with the most spin in HSE06", "place_Å": "0.00 0.00 0.00", "neighbours": "1 O at 1.57 Å and 1 Si at 2.17 Å", "spin_on_each_atom": {"HSE06": 0.684, "DD-PBE0": 0.711, "r²SCAN": 0.66, "PBEsol": 0.624}, "spin_in_its_sphere_in_HSE06": {"s": 0.014, "p": 0.436, "d": 0.005}, "isotropic_a_MHz": {"HSE06": 19.0, "DD-PBE0": 28.5, "r²SCAN": 51.8}, "axial_b_MHz": {"HSE06": 76.3, "DD-PBE0": 79.5, "r²SCAN": 73.8, "PBEsol": 68.9}, "principal_values_in_HSE06_MHz": [172, -60.5, -54.1], "axis_of_b_in_HSE06": "0.51 0.08 0.86", "quadrupole_coupling_eQVzz/h_MHz": {"HSE06": 38.6, "DD-PBE0": 40.1, "r²SCAN": 37.2, "PBEsol": 35.3}, "η_in_HSE06": 0.93}, {"nucleus": "¹⁷O", "count": 1, "place_Å": "0.48 1.43 -0.42", "from_the_nearest_atom_with_the_most_spin_Å": 1.57, "neighbours": "1 S at 1.57 Å and 1 Si at 1.69 Å", "spin_on_each_atom": {"HSE06": 0.209, "DD-PBE0": 0.2, "r²SCAN": 0.214, "PBEsol": 0.215}, "spin_in_its_sphere_in_HSE06": {"s": 0.004, "p": 0.181}, "isotropic_a_MHz": {"HSE06": -22.9, "DD-PBE0": -30.3, "r²SCAN": -33.4, "PBEsol": -10.6}, "core's_part_of_a_in_HSE06_MHz": 32.1, "axial_b_MHz": {"HSE06": -38.8, "DD-PBE0": -38.0, "r²SCAN": -38.5, "PBEsol": -38.0}, "principal_values_in_HSE06_MHz": [-101, 16.0, 15.9], "axis_of_b_in_HSE06": "0.59 0.08 0.80", "quadrupole_coupling_eQVzz/h_MHz": {"HSE06": -8.37, "DD-PBE0": -8.62, "r²SCAN": -8.35, "PBEsol": -7.87}, "η_in_HSE06": 0.4}, {"nucleus": "²⁹Si", "count": 1, "place_Å": "-1.76 0.97 0.80", "from_the_nearest_atom_with_the_most_spin_Å": 2.17, "neighbours": "3 O at 1.57 to 1.59 Å and 1 S at 2.17 Å", "spin_on_each_atom": {"HSE06": 0.003, "DD-PBE0": 0.003, "r²SCAN": 0.0, "PBEsol": 0.005}, "spin_in_its_sphere_in_HSE06": {"s": -0.002, "p": -0.004}, "isotropic_a_MHz": {"HSE06": 17.7, "DD-PBE0": 18.8, "r²SCAN": 21.4, "PBEsol": 16.1}, "axial_b_MHz": {"HSE06": 0.47, "DD-PBE0": 0.55, "r²SCAN": 0.67, "PBEsol": 0.37}, "principal_values_in_HSE06_MHz": [18.6, 17.4, 17.0], "axis_of_b_in_HSE06": "0.95 -0.29 -0.07"}, {"nucleus": "¹⁷O", "count": 1, "place_Å": "-1.90 -1.64 -1.76", "from_the_nearest_atom_with_the_most_spin_Å": 3.07, "neighbours": "2 Si at 1.62 Å", "spin_on_each_atom": {"HSE06": 0.023, "DD-PBE0": 0.021, "r²SCAN": 0.026, "PBEsol": 0.029}, "spin_in_its_sphere_in_HSE06": {"s": 0.002, "p": 0.014}, "isotropic_a_MHz": {"r²SCAN": -15.1, "PBEsol": -12.6}, "core's_part_of_a_in_HSE06_MHz": 2.12, "axial_b_MHz": {"HSE06": -3.01, "DD-PBE0": -2.67, "r²SCAN": -3.71, "PBEsol": -3.88}, "principal_values_in_HSE06_MHz": [-18.4, -9.35, -9.31], "axis_of_b_in_HSE06": "0.56 0.68 0.47", "quadrupole_coupling_eQVzz/h_MHz": {"HSE06": -5.25, "DD-PBE0": -5.36, "r²SCAN": -4.98, "PBEsol": -4.93}, "η_in_HSE06": 0.36}, {"nucleus": "¹⁷O", "count": 1, "place_Å": "1.24 -2.12 1.69", "from_the_nearest_atom_with_the_most_spin_Å": 2.98, "neighbours": "2 Si at 1.61 to 1.62 Å", "spin_on_each_atom": {"HSE06": 0.018, "DD-PBE0": 0.015, "r²SCAN": 0.022, "PBEsol": 0.025}, "spin_in_its_sphere_in_HSE06": {"s": 0.001, "p": 0.013}, "isotropic_a_MHz": {"HSE06": -5.81, "DD-PBE0": -6.06, "r²SCAN": -6.98, "PBEsol": -5.25}, "core's_part_of_a_in_HSE06_MHz": 2.17, "axial_b_MHz": {"HSE06": -2.94, "DD-PBE0": -2.55, "r²SCAN": -3.61, "PBEsol": -3.96}, "principal_values_in_HSE06_MHz": [-11.7, -2.88, -2.86], "axis_of_b_in_HSE06": "-0.45 0.73 -0.51", "quadrupole_coupling_eQVzz/h_MHz": {"HSE06": -5.32, "DD-PBE0": -5.43, "r²SCAN": -5.06, "PBEsol": -4.99}, "η_in_HSE06": 0.17}, {"nucleus": "¹⁷O", "count": 1, "place_Å": "1.24 0.17 2.95", "from_the_nearest_atom_with_the_most_spin_Å": 3.2, "neighbours": "2 Si at 1.61 to 1.62 Å", "spin_on_each_atom": {"HSE06": 0.015, "DD-PBE0": 0.014, "r²SCAN": 0.017, "PBEsol": 0.019}, "spin_in_its_sphere_in_HSE06": {"s": 0.001, "p": 0.009}, "isotropic_a_MHz": {"HSE06": -7.29, "DD-PBE0": -7.43, "r²SCAN": -8.81, "PBEsol": -7.15}, "core's_part_of_a_in_HSE06_MHz": 1.37, "axial_b_MHz": {"HSE06": -2.03, "DD-PBE0": -1.85, "r²SCAN": -2.43, "PBEsol": -2.48}, "principal_values_in_HSE06_MHz": [-11.4, -5.28, -5.26], "axis_of_b_in_HSE06": "0.55 -0.09 0.83", "quadrupole_coupling_eQVzz/h_MHz": {"HSE06": -5.35, "DD-PBE0": -5.44, "r²SCAN": -5.08, "PBEsol": -5.05}, "η_in_HSE06": 0.3}, {"nucleus": "¹⁷O", "count": 1, "place_Å": "-2.42 1.57 -0.52", "from_the_nearest_atom_with_the_most_spin_Å": 2.93, "neighbours": "2 Si at 1.59 to 1.63 Å", "spin_on_each_atom": {"HSE06": 0.014, "DD-PBE0": 0.012, "r²SCAN": 0.017, "PBEsol": 0.019}, "spin_in_its_sphere_in_HSE06": {"p": 0.011}, "isotropic_a_MHz": {"HSE06": -1.93, "DD-PBE0": -2.21, "r²SCAN": -2.7, "PBEsol": -1.48}, "core's_part_of_a_in_HSE06_MHz": 1.82, "axial_b_MHz": {"HSE06": -2.48, "DD-PBE0": -2.21, "r²SCAN": -3.04, "PBEsol": -3.1}, "principal_values_in_HSE06_MHz": [-6.89, 0.66, 0.44], "axis_of_b_in_HSE06": "-0.56 0.81 0.18", "quadrupole_coupling_eQVzz/h_MHz": {"HSE06": -4.98, "DD-PBE0": -5.09, "r²SCAN": -4.72, "PBEsol": -4.66}, "η_in_HSE06": 0.16}, {"nucleus": "²⁹Si", "count": 1, "place_Å": "1.65 1.60 -1.63", "from_the_nearest_atom_with_the_most_spin_Å": 2.82, "neighbours": "4 O at 1.58 to 1.69 Å", "spin_on_each_atom": {"HSE06": 0.002, "DD-PBE0": 0.001, "r²SCAN": 0.002, "PBEsol": 0.003}, "spin_in_its_sphere_in_HSE06": {"p": -0.001, "d": 0.001}, "isotropic_a_MHz": {"HSE06": 3.98, "DD-PBE0": 4.27, "r²SCAN": 5.17, "PBEsol": 3.83}, "axial_b_MHz": {"HSE06": -0.96, "DD-PBE0": -0.92, "r²SCAN": -0.92, "PBEsol": -0.95}, "principal_values_in_HSE06_MHz": [5.02, 4.87, 2.05], "axis_of_b_in_HSE06": "0.83 0.38 -0.40"}], "agreement_between_methods": {"about": "Each is against HSE06. The overlap is 1 − Σ|s − s′|/Σ(|s| + |s′|) over all atoms, and is 1 where their spins are the same. The counts and the mean are over the shells above that have a principal value of 5 MHz or more in HSE06, and the mean is of the changes' sizes, in the principal value whose axis lies nearest to that of HSE06's largest.", "DD-PBE0": {"overlap_of_the_atoms'_spins": 0.97, "shells_with_the_same_sign_of_a": "8 of 8", "same_strongest_shell": true, "mean_change_in_the_largest_principal_value_percent": 5}, "r²SCAN": {"overlap_of_the_atoms'_spins": 0.97, "shells_with_the_same_sign_of_a": "8 of 8", "same_strongest_shell": true, "mean_change_in_the_largest_principal_value_percent": 20}, "PBEsol": {"overlap_of_the_atoms'_spins": 0.94, "shells_with_the_same_sign_of_a": "8 of 8", "same_strongest_shell": true, "mean_change_in_the_largest_principal_value_percent": 10}}, "host_crystal": {"space_group": "P3_221", "primitive_cell_Å": ["4.9192 0.0000 0.0000", "-2.4596 4.2602 0.0000", "0.0000 0.0000 5.4160"], "supercell_matrix": [[-2, 1, 0], [-2, -3, 0], [2, 1, 2]], "nearest_image_Å": 13}, "run_times": ["a rough start in PBEsol or PBEsol+U, an HSE06 relaxation, and the couplings in HSE06 and then in the three other methods, in VASP (145 atoms): 2,458 s on 16 vCPUs (Intel Xeon)."]}